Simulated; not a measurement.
{"formula": "Ba3SrSn2O6", "space_group": "P-3m1", "property": "Seebeck coefficient against doping and temperature", "of": {"carriers": "electrons"}, "method": {"name": "Boltzmann equation at a constant relaxation time, on r²SCAN's bands with spin–orbit coupling", "program": "The DFT code and BoltzTraP2 26.3.1", "known_error": "In our only tests with gaps over 1 eV in r²SCAN, on three oxides and TiCoSb, whose gaps reach 2.2 eV, it fell short of all 14 measured coefficients, typically by a third."}, "notes": ["BoltzTraP2 interpolated the bands from 77 k-points that symmetry leaves distinct, and misses further points near the edges by about 1 meV.", "Each mass is that of one parabolic band with as many electrons and the same conductivity or Seebeck coefficient.", "The values without an axis are for grains of all orientations side by side.", "While one sign of carrier conducts, the coefficient depends on how the relaxation time changes with energy, and not on its length. The second set of values has scattering in proportion to the density of states, which in doped crystals missed measurements by more, nearly always falling short, and sometimes had the wrong sign.", "Doping only moves the Fermi level in the static crystal's bands, which is crude at 10²¹ per cm³. Phonon drag and polarons are left out, and whether the crystal can be so doped or so heated isn't calculated.", "The remaining notes are on the crystal's structure and ground state.", "The gap in r²SCAN is typically 20 to 30% too narrow, by our tests."], "structure": {"cell": {"a": 6.256, "c": 7.099}, "sites": [["Ba", "1a", 0, 0, 0], ["Ba", "2d", "1/3", "2/3", 0.3818], ["Sr", "1b", 0, 0, 0.5], ["Sn", "2d", "1/3", "2/3", 0.8617], ["O", "6i", 0.1772, 0.8228, 0.7043]], "relaxed_in": "r²SCAN", "starting_structure": "a calculated one from the Alexandria database"}, "values": {"net_doping_per_cm3": [1e+18, 1e+19, 1e+20, 1e+21], "seebeck_coefficient_microvolt_per_K": {"300 K": [-502, -306, -131, -58], "600 K": [-609, -412, -226, -109], "900 K": [-688, -490, -299, -145]}, "seebeck_coefficient_with_scattering_by_density_of_states_microvolt_per_K": {"300 K": [-445, -251, -84, 15], "600 K": [-533, -336, -148, -12], "900 K": [-594, -396, -204, -54]}, "seebeck_coefficient_by_axis_microvolt_per_K": {"a": {"300 K": [-503, -308, -133, -62], "600 K": [-614, -417, -232, -115], "900 K": [-694, -496, -305, -150]}, "c": {"300 K": [-493, -297, -119, -15], "600 K": [-577, -379, -188, -43], "900 K": [-633, -435, -241, -77]}}, "conductivity_over_relaxation_time_1e18_per_ohm_m_s": {"300 K": [0.044, 0.44, 4.2, 28], "600 K": [0.038, 0.38, 3.6, 26], "900 K": [0.031, 0.31, 3.0, 24]}, "conductivity_over_relaxation_time_by_axis_1e18_per_ohm_m_s": {"a": {"300 K": [0.056, 0.55, 5.3, 39], "600 K": [0.049, 0.49, 4.7, 37], "900 K": [0.042, 0.42, 4.0, 34]}, "c": {"300 K": [0.02, 0.2, 1.8, 7.0], "600 K": [0.015, 0.15, 1.3, 6.0], "900 K": [0.01, 0.1, 0.92, 5.0]}}, "fermi_level_above_the_conduction_band_bottom_eV": {"300 K": [-0.09, -0.02, 0.06, 0.25], "600 K": [-0.23, -0.11, 0.02, 0.22], "900 K": [-0.42, -0.24, -0.05, 0.18]}, "conductivity_mass_in_electron_masses": {"300 K": [0.64, 0.65, 0.68, 1.0], "600 K": [0.75, 0.75, 0.78, 1.1], "900 K": [0.91, 0.91, 0.94, 1.2]}, "seebeck_mass_in_electron_masses": {"300 K": [1.1, 1.1, 1.1, 2.0], "600 K": [1.2, 1.2, 1.3, 2.0], "900 K": [1.5, 1.5, 1.6, 1.9]}, "highest_power_factor_over_relaxation_time_1e10_W_per_m_K2_s": {"300 K": 9.7, "600 K": 32, "900 K": 51}, "doping_at_that_power_factor_per_cm3": {"300 K": 1e+21, "600 K": 1e+21, "900 K": 1e+21}, "seebeck_coefficient_at_that_power_factor_microvolt_per_K": {"300 K": -58, "600 K": -109, "900 K": -145}, "with_a_coefficient_of_at_least_100_microvolt_per_K": {"highest_power_factor_over_relaxation_time_1e10_W_per_m_K2_s": {"300 K": 7.1}, "doping_at_that_power_factor_per_cm3": {"300 K": 9e+19}, "seebeck_coefficient_at_that_power_factor_microvolt_per_K": {"300 K": -136}}, "gap_of_these_bands_eV": 2.28}, "ground_state": {"method": "r²SCAN", "program": "dft", "energy_above_hull_meV_per_atom": 14, "magnetic_order": "none"}, "notes_on_the_results": {"notes": ["The bands have a gap of 2.28 eV, against a gap of 2.28 eV without spin–orbit coupling.", "Within 0.3 eV of their bottom, the conduction bands have minima at K (2 valleys), at A (one valley, 0.22 eV higher) and at A (one valley, 0.28 eV higher). Valleys with a barrier of under 15 meV between them count as one.", "The highest power factor is sought among the dopings of 10¹⁷ to 10²¹ per cm³ that give the coefficient the carriers' own sign, and leave the Fermi level within 0.5 eV of the gap. At 300, 600 and 900 K it is still rising at one of those limits. At 300 K its coefficient is under 100 μV/K in size, so the carriers' own conduction of heat would leave a poor thermoelectric."]}, "run_times": {"this_property": ["r²SCAN+SOC single point with band energies, 3 runs (12 atoms, 4×4×4 k-mesh): from 8 s (bands at 27 k-points) to 26 s (bands at 82 k-points) on 16 vCPUs, summing to 44 s.", "BoltzTraP2, band interpolation and Boltzmann transport (12 atoms, 6 bands, 77 irreducible k-points): 5 s on 4 vCPUs (AMD EPYC).", "BoltzTraP2, band interpolation and search for valleys (12 atoms, 6 bands, 77 irreducible k-points): 3 s on 4 vCPUs (AMD EPYC).", "Together these used 12 vCPU-minutes."]}}